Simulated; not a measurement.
{"formula": "Na6MgF8", "space_group": "Fm-3m", "property": "refractive index and optical absorption", "method": {"name": "r²SCAN by independent particles, moved to HSE06's gap, without excitons, local fields, phonons or spin–orbit coupling", "program": "dft", "known_error": "In our tests on 54 crystals with direct gaps over 1.2 eV, it missed the refractive index measured below the gap by 3% on average, while Abbe numbers were about a quarter too high, and absorption near the edge was often only half the measured."}, "notes": ["The onsets rest on HSE06's gap, which is too narrow in such halides, and leave out excitons, which lower a real edge and so take back part of that error. In our tests on five, that gap lay from 1.5 eV under the measured edge of absorption to 0.3 above it.", "The remaining notes are on the crystal's structure and ground state.", "The gap of a halide in r²SCAN is typically 25 to 35% too narrow, by our tests."], "structure": {"cell": {"a": 9.148}, "sites": [["Na", "24d", 0, 0.25, 0.25], ["Mg", "4a", 0, 0, 0], ["F", "8c", 0.25, 0.25, 0.25], ["F", "24e", 0.2176, 0, 0]], "relaxed_in": "r²SCAN", "starting_structure": "a calculated one, made by putting other elements into a structure from the Materials Project or the Crystallography Open Database and relaxing it with the learned potential PET-OMat"}, "values": {"refractive_index_at_long_wavelengths": 1.31, "electronic_permittivity": 1.73, "refractive_index_at_589_nm": 1.32, "abbe_number": 110, "onset_of_direct_absorption_at_1_per_μm_eV": 8.74, "onset_above_band_gap_eV": 0.0, "onset_of_direct_absorption_at_10_per_μm_eV": 9.09, "direct_absorption_at_589_nm_per_μm": 0, "efficiency_of_an_ideal_solar_cell_0.5_μm_thick_by_direct_absorption_percent": 0.0}, "ground_state": {"method": "r²SCAN", "program": "dft", "energy_above_hull_meV_per_atom": 9, "magnetic_order": "none"}, "notes_on_the_results": {"notes": ["Every transition is moved up by 1.34 eV, which makes the least direct gap 8.74 eV, as in HSE06. That is also its band gap.", "The transition across r²SCAN's least direct gap, at Γ, is allowed: its Kane energy 2|p|²/m is 6.19 eV, as a mean over polarisations. That is summed over the 3 transitions within about 0.03 eV of the lowest.", "Up to 16 eV, the mean ε₂, smoothed by 0.1 eV, has a peak of 0.94 at 13.8 eV."]}, "run_times": {"this_property": ["HSE06 single point with band energies (15 atoms, 3×3×3 k-mesh, bands at 4 k-points): 13 s on 16 vCPUs (Intel Xeon).", "r²SCAN single point with independent-particle optics (15 atoms, 5×5×5 k-mesh, 109 bands, k·p interpolation between the k-points): 30 s on 4 vCPUs (Intel Xeon).", "r²SCAN single point with independent-particle optics (15 atoms, 5×5×5 k-mesh, 1 k-point for the optics, 33 empty bands): 10 s on 4 vCPUs (Intel Xeon).", "Together these used 6.1 vCPU-minutes."]}}